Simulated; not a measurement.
{"material": "amorphous SiO₂/largely crystalline HfO₂ with an oxide layer of 75% Ti and 25% Lu", "family": "dipole layers between amorphous silica and largely crystalline hafnia", "design": {"dopant": "Ti", "codopant": "Lu", "share": 25}, "added_cations_1e14_per_cm2": {"Lu": 1.81, "Ti": 5.44}, "method": "Learned potentials made this structure. NEP89 quenched the two films, and PET-MAD relaxed them, and then, with every mass set to 25 u, melted the middle of the stack at 5000 K, held it at 3200 K for 4.5 ps, cooled it to 1400 K in 9 ps and then to 100 K, and relaxed it. r²SCAN at 500 eV (PAW, Γ point, dipole correction) then relaxed it for up to 12 steps, towards 0.12 eV/Å. Atoms tagged 0 stayed where the potentials put them, and those tagged 2 moved as one body. The undoped stacks' and crystalline oxides' values were calculated beforehand in the DFT code, with the same PAW files. A threshold shift is the vacuum step of a blank, which is the same stack with a layer of HfO₂, less this stack's.", "check_against_measurements": "This method missed its check: for six elements, differences between mean shifts were 0.32 V off, where 0.25 was allowed and predicting no change gives 0.44. That supports a large change's direction, and not its size. The other quantities are unchecked. No measured shift was compared for Lu. Measured with Ti alone, in other stacks: about +0.25 V for 1 nm of its oxide (Maeng et al., Applied Physics Letters 96, 082905, 2010).", "limits": "There is no silicon channel, gate metal or fixed charge, and the layer was put at the interface by hand. The potentials have no explicit long-range electrostatics. PET-MAD's energies favour large dipoles more than r²SCAN's do, so it probably exaggerates differences between layers. The slab's free faces can set its gap. The melt's height is fixed by an assumed volume for each oxide, which the added thickness mostly repeats.", "note": "This is one small glass. Its step scatters from glass to glass by 0.6 to 1.2 V, depending on the layer, so only the mean of many is a prediction. A state's shares are as the DFT code divides it among the atoms, and another division would give other shares.", "zero_of_the_shifts": "The blank only adds HfO₂ to HfO₂, which should shift nothing, yet its vacuum step lies 0.26 ± 0.05 V from that of the stack with no layer, for an unknown cause. So the zero of these shifts is unsure by about that much, and those from the blank were mostly more negative than the measured ones. This layer's mean shift is negative from the blank and positive from the stack with no layer, so the calculation doesn't show which way it moves a threshold.", "threshold_shift_of_all_cells_V": {"mean": -0.099, "standard_error": 0.064, "cells": 126, "mean_from_the_stack_with_no_layer": 0.167}, "r2SCAN": {"vacuum_step_hafnia_less_silica_eV": -1.431, "slab_gap_eV": 2.932, "highest_filled_state_shares": {"O": 0.96, "Si": 0.0, "Hf": 0.04, "Ti": 0.0, "Lu": 0.0}, "lowest_empty_state_shares": {"O": 0.19, "Si": 0.01, "Hf": 0.02, "Ti": 0.77, "Lu": 0.01}, "threshold_shift_V": -0.195, "largest_force_left_eV_per_angstrom": 0.111, "dopants": {"Lu": {"effective_coordination_number": 4.93, "oxygen_bond_angstrom": 2.19, "share_of_its_oxygens_on_Si": 0.64, "share_of_its_oxygens_on_Hf": 0.45}, "Ti": {"effective_coordination_number": 4.63, "oxygen_bond_angstrom": 1.908, "share_of_its_oxygens_on_Si": 0.33, "share_of_its_oxygens_on_Hf": 0.7}}, "Si_O_Si_bridges": 40, "oxygens_on_one_Si": 16, "O_O_bonds": 0}, "structure_from_the_learned_potentials": {"cell_angstrom": [10.5, 10.5, 29.0], "elements": "O Si O O O O O O O O O O O Si Si Si O O Si Si O O O O Si Si O Si Si O Si O Si O O O O Si O Si Si O O O Si O O O O O Si O O O O O O O Si O Si O Si O O Si Si Si Si O O O O Hf O O O Hf O O O Hf O O Hf O O Hf Hf O O Hf O O O O Hf O O O O Hf Hf O Hf O Hf Hf O Hf O O O Hf O O Hf O O Hf O O O Hf Hf O Hf O O O O Hf Hf O O Hf O O O O O Hf O O Ti O Ti Lu O Ti O Ti Ti O O O O O O Ti O O O O O Lu O", "tags": "10011000111011110011001000001110011011000111110101101001111000011100110012112122211122112221111112212122222121121222112122112111221221122111222111111111111111111111111", "positions_angstrom": [[5.996, 3.118, 17.709], [8.002, 7.991, 6.058], [7.133, 3.147, 7.428], [8.012, 6.563, 9.537], [1.662, 4.976, 10.73], [8.863, 3.274, 5.521], [6.727, 7.056, 5.671], [1.797, 2.548, 8.507], [9.473, 5.391, 13.736], [4.908, 7.369, 12.757], [3.913, 6.215, 10.699], [3.029, 1.208, 6.593], [10.1, 7.732, 13.124], [6.162, 8.006, 13.51], [10.298, 1.953, 11.821], [2.719, 4.126, 14.905], [7.755, 9.486, 5.396], [6.931, 1.698, 5.172], [5.533, 3.681, 10.432], [3.676, 7.45, 11.7], [6.109, 5.636, 7.804], [7.339, 0.576, 7.532], [0.038, 2.786, 10.462], [2.779, 5.827, 8.409], [5.842, 5.8, 6.216], [6.678, 1.872, 8.299], [9.803, 2.257, 7.976], [6.895, 0.259, 5.973], [4.824, 9.128, 9.552], [3.771, 5.353, 15.049], [0.205, 9.289, 13.179], [10.271, 7.116, 8.189], [10.006, 3.238, 6.658], [3.747, 8.775, 10.718], [4.529, 0.578, 12.639], [5.298, 10.439, 5.975], [6.235, 5.128, 10.325], [5.906, 0.041, 11.919], [10.113, 4.796, 7.104], [2.876, 5.554, 6.809], [8.895, 7.682, 8.847], [6.572, 2.524, 9.819], [7.545, 0.299, 15.228], [5.763, 10.282, 10.309], [8.978, 6.913, 14.027], [0.487, 0.376, 9.365], [8.03, 8.326, 7.642], [4.041, 3.839, 9.766], [1.516, 6.285, 6.224], [6.608, 9.259, 12.584], [10.146, 10.044, 10.478], [4.183, 9.732, 8.141], [6.884, 1.259, 12.499], [0.881, 2.665, 6.009], [4.234, 6.1, 6.086], [9.228, 8.885, 9.876], [3.171, 10.484, 19.1], [2.311, 7.326, 12.496], [3.014, 5.14, 9.889], [3.01, 3.944, 6.616], [10.464, 6.344, 6.765], [6.355, 4.455, 5.401], [4.367, 0.51, 7.179], [9.327, 0.704, 11.302], [0.597, 9.425, 11.617], [6.427, 6.302, 9.25], [2.219, 2.569, 6.928], [7.271, 3.165, 5.816], [0.417, 1.988, 9.108], [5.695, 7.769, 9.297], [9.401, 7.14, 5.759], [5.075, 1.674, 8.081], [7.47, 7.039, 13.528], [9.128, 9.967, 23.4], [9.21, 6.94, 18.266], [1.68, 6.87, 15.44], [5.628, 8.504, 22.007], [0.743, 3.221, 17.486], [2.128, 0.727, 21.82], [2.128, 3.252, 22.009], [7.378, 0.761, 23.776], [5.512, 6.615, 19.483], [7.034, 5.005, 19.598], [5.375, 8.717, 19.086], [7.377, 7.385, 22.297], [3.876, 6.012, 23.768], [9.842, 3.989, 18.789], [5.617, 8.68, 16.958], [2.128, 9.969, 23.402], [3.879, 8.819, 23.828], [9.126, 0.721, 21.818], [5.338, 0.114, 19.591], [0.595, 8.911, 16.988], [3.301, 2.765, 14.121], [3.663, 7.13, 20.209], [5.699, 0.344, 17.592], [1.837, 1.192, 14.373], [3.878, 0.761, 23.772], [2.128, 8.502, 22.01], [4.143, 2.03, 20.137], [5.628, 5.978, 21.815], [2.334, 5.602, 19.757], [3.878, 2.136, 22.301], [9.128, 3.247, 22.012], [5.628, 4.721, 23.397], [7.375, 3.571, 23.827], [3.876, 7.388, 22.299], [6.867, 1.807, 16.576], [7.377, 8.819, 23.824], [0.19, 6.878, 16.84], [2.947, 0.578, 15.89], [0.379, 3.568, 23.827], [0.458, 6.387, 20.147], [5.629, 9.97, 23.4], [9.129, 8.498, 22.009], [0.375, 6.009, 23.777], [8.982, 1.022, 19.592], [4.325, 4.87, 19.501], [9.131, 5.971, 21.816], [2.307, 9.983, 17.318], [2.122, 5.976, 21.818], [3.878, 3.571, 23.827], [7.665, 8.889, 17.352], [5.758, 3.476, 19.572], [0.377, 7.382, 22.302], [2.334, 3.789, 16.434], [9.086, 5.55, 19.691], [2.012, 3.504, 19.132], [0.378, 8.818, 23.828], [7.377, 6.012, 23.768], [9.421, 2.656, 12.989], [2.127, 4.72, 23.4], [7.377, 2.134, 22.302], [7.29, 2.158, 20.167], [9.49, 10.253, 13.843], [0.378, 2.133, 22.301], [5.628, 3.253, 22.006], [0.438, 2.182, 15.438], [5.304, 6.732, 17.476], [0.351, 1.742, 20.244], [5.63, 0.727, 21.82], [9.128, 4.719, 23.401], [0.376, 0.759, 23.772], [9.735, 9.679, 19.167], [8.27, 8.665, 19.077], [5.326, 3.403, 12.022], [3.172, 6.61, 16.321], [0.962, 5.824, 12.478], [1.364, 4.37, 14.001], [8.194, 1.246, 13.813], [10.236, 4.729, 16.263], [2.158, 1.638, 19.64], [9.875, 3.755, 14.74], [2.023, 6.266, 17.84], [1.388, 9.72, 14.17], [5.827, 8.418, 15.02], [5.881, 2.288, 14.86], [7.374, 10.155, 19.828], [1.178, 1.509, 12.489], [4.992, 2.244, 13.351], [3.537, 8.469, 16.718], [8.66, 1.231, 17.578], [8.364, 2.764, 15.179], [9.24, 7.526, 15.508], [1.302, 1.287, 17.974], [9.211, 9.861, 16.248], [7.462, 7.355, 20.186]]}, "structure_after_r2SCAN": {"cell_angstrom": [10.5, 10.5, 29.0], "elements": "O Si O O O O O O O O O O O Si Si Si O O Si Si O O O O Si Si O Si Si O Si O Si O O O O Si O Si Si O O O Si O O O O O Si O O O O O O O Si O Si O Si O O Si Si Si Si O O O O Hf O O O Hf O O O Hf O O Hf O O Hf Hf O O Hf O O O O Hf O O O O Hf Hf O Hf O Hf Hf O Hf O O O Hf O O Hf O O Hf O O O Hf Hf O Hf O O O O Hf Hf O O Hf O O O O O Hf O O Ti O Ti Lu O Ti O Ti Ti O O O O O O Ti O O O O O Lu O", "tags": "10011000111011110011001000001110011011000111110101101001111000011100110012112122211122112221111112212122222121121222112122112111221221122111222111111111111111111111111", "positions_angstrom": [[5.906, 2.417, 17.764], [8.002, 7.991, 6.058], [7.133, 3.147, 7.428], [8.024, 6.546, 9.526], [1.719, 4.801, 10.667], [8.863, 3.274, 5.521], [6.727, 7.056, 5.671], [1.797, 2.548, 8.507], [9.505, 5.072, 13.655], [4.908, 7.281, 12.672], [3.937, 6.125, 10.658], [3.029, 1.208, 6.593], [10.147, 7.442, 13.053], [6.22, 7.786, 13.41], [10.362, 1.813, 11.803], [2.792, 3.87, 14.77], [7.755, 9.486, 5.396], [6.931, 1.698, 5.172], [5.584, 3.638, 10.433], [3.654, 7.352, 11.647], [6.109, 5.636, 7.804], [7.339, 0.576, 7.532], [0.018, 2.7, 10.473], [2.779, 5.827, 8.409], [5.842, 5.8, 6.216], [6.678, 1.872, 8.299], [9.803, 2.257, 7.976], [6.895, 0.259, 5.973], [4.793, 9.082, 9.546], [3.843, 5.108, 14.824], [0.303, 8.978, 13.108], [10.271, 7.116, 8.189], [10.006, 3.238, 6.658], [3.685, 8.685, 10.673], [4.551, 0.436, 12.737], [5.298, 10.439, 5.975], [6.276, 5.09, 10.326], [5.9, -0.102, 11.959], [10.113, 4.796, 7.104], [2.876, 5.554, 6.809], [8.895, 7.682, 8.847], [6.618, 2.477, 9.825], [7.504, -0.081, 15.071], [5.714, 10.21, 10.351], [8.99, 6.586, 13.9], [0.49, 0.341, 9.37], [8.03, 8.326, 7.642], [4.112, 3.777, 9.719], [1.516, 6.285, 6.224], [6.651, 9.116, 12.577], [10.181, 9.957, 10.468], [4.183, 9.732, 8.141], [6.895, 1.114, 12.516], [0.881, 2.665, 6.009], [4.234, 6.1, 6.086], [9.185, 8.878, 9.869], [3.108, 9.958, 18.898], [2.295, 7.168, 12.44], [3.06, 5.051, 9.839], [3.01, 3.944, 6.616], [10.464, 6.344, 6.765], [6.355, 4.455, 5.401], [4.367, 0.51, 7.179], [9.363, 0.561, 11.358], [0.618, 9.219, 11.54], [6.438, 6.278, 9.255], [2.219, 2.569, 6.928], [7.271, 3.165, 5.816], [0.42, 1.957, 9.096], [5.695, 7.742, 9.302], [9.401, 7.14, 5.759], [5.075, 1.674, 8.081], [7.517, 6.801, 13.312], [9.101, 9.204, 23.33], [9.231, 6.365, 18.188], [1.673, 6.411, 15.371], [5.601, 7.741, 21.937], [0.886, 2.847, 17.333], [2.101, -0.036, 21.75], [2.102, 2.489, 21.939], [7.352, -0.002, 23.706], [5.486, 6.018, 19.356], [7.035, 4.387, 19.462], [5.31, 8.142, 19.021], [7.35, 6.622, 22.227], [3.85, 5.249, 23.698], [9.896, 3.447, 18.618], [5.577, 8.156, 16.879], [2.102, 9.206, 23.332], [3.852, 8.056, 23.758], [9.099, -0.042, 21.747], [5.352, -0.456, 19.474], [0.546, 8.524, 16.8], [3.427, 2.513, 14.086], [3.654, 6.5, 20.144], [5.721, -0.259, 17.462], [2.098, 0.858, 14.193], [3.852, -0.002, 23.702], [2.102, 7.739, 21.94], [4.109, 1.382, 20.071], [5.602, 5.215, 21.745], [2.306, 5.046, 19.669], [3.851, 1.374, 22.231], [9.101, 2.484, 21.942], [5.602, 3.958, 23.327], [7.348, 2.808, 23.757], [3.85, 6.625, 22.229], [6.894, 1.323, 16.521], [7.35, 8.056, 23.754], [0.189, 6.462, 16.744], [3.071, 0.22, 15.793], [0.353, 2.805, 23.757], [0.414, 5.806, 20.133], [5.602, 9.207, 23.33], [9.103, 7.735, 21.939], [0.349, 5.246, 23.707], [8.966, 0.364, 19.521], [4.304, 4.278, 19.388], [9.105, 5.208, 21.746], [2.298, 9.543, 17.09], [2.096, 5.213, 21.748], [3.852, 2.808, 23.756], [7.625, 8.278, 17.288], [5.728, 2.893, 19.6], [0.351, 6.619, 22.232], [2.472, 3.738, 16.365], [9.089, 4.944, 19.579], [2.03, 2.984, 19.04], [0.352, 8.055, 23.758], [7.351, 5.249, 23.698], [9.462, 2.449, 12.973], [2.101, 3.957, 23.33], [7.35, 1.371, 22.232], [7.245, 1.479, 20.104], [9.594, 9.91, 13.834], [0.352, 1.37, 22.231], [5.601, 2.49, 21.936], [0.733, 1.936, 15.281], [5.208, 6.179, 17.376], [0.355, 1.081, 20.137], [5.604, -0.036, 21.75], [9.102, 3.956, 23.33], [0.349, -0.004, 23.702], [9.719, 9.048, 19.081], [8.253, 8.026, 18.994], [5.384, 3.328, 12.018], [3.155, 6.083, 16.285], [1.004, 5.592, 12.433], [1.43, 4.074, 13.881], [8.318, 0.887, 13.757], [10.298, 4.366, 16.176], [2.139, 1.075, 19.487], [9.998, 3.399, 14.649], [1.911, 5.867, 17.837], [1.53, 9.411, 14.035], [5.938, 8.058, 14.958], [6.019, 2.193, 14.889], [7.354, 9.522, 19.725], [1.247, 1.316, 12.406], [5.185, 2.128, 13.353], [3.509, 7.975, 16.592], [8.605, 0.621, 17.52], [8.577, 2.237, 15.195], [9.2, 7.127, 15.41], [1.312, 0.871, 17.786], [9.108, 9.347, 16.157], [7.43, 6.709, 20.094]]}, "run_times": ["melt and quench of 2 cells with the learned potential PET-MAD, 64 runs (167 atoms): 2,076 to 5,847 s each on 4 vCPUs (AMD EPYC, Intel Xeon).", "r²SCAN relaxation, 128 runs (167 atoms): 122 to 1,165 s each on 16 vCPUs (AMD EPYC, Intel Xeon).", "HSE06 single point, 4 runs (167 atoms): 754 to 1,381 s each on 16 vCPUs (Intel Xeon)."]}